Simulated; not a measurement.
{"formula": "Li2PtBr6", "space_group": "P-31m", "property": "spin–orbit splittings at the band edges", "method": {"name": "r²SCAN with spin–orbit coupling", "program": "dft", "known_error": "In our tests on 11 semiconductors with no atom heavier than tellurium, r²SCAN's split-off energies were typically 5% under the measured ones (in Carrier and Wei, arXiv:cond-mat/0403409), while its gaps are usually too narrow, and its spin splittings have had only one test against measurement (Sakano et al., arXiv:1205.3005)."}, "notes": ["The bands, and so the gap, were made self-consistent with spin–orbit coupling, with no atom moved.", "The crystal has an inversion, which with time reversal keeps every level twofold, so no band's spins are split.", "Coordinates of k are in the reciprocal axes of the conventional cell.", "The remaining notes are on the crystal's structure and ground state.", "In our tests on compounds of Rh, Ir, Pd, Pt or Au with oxygen or a halogen, the gap in r²SCAN+rVV10 was typically 30 to 50% narrower than HSE06's, which may itself be too wide."], "values": {"r²SCAN_gap_without_the_coupling_eV": 1.85, "r²SCAN_gap_with_the_coupling_eV": 1.81, "valence_top_at": "near k = (0.67, −0.33, 0.04)", "conduction_bottom_at": "L", "valence_spin_splitting_meV": 0, "valence_spin_splitting_coefficient_α_eV_Å": 0, "conduction_spin_splitting_meV": 0, "conduction_spin_splitting_coefficient_α_eV_Å": 0}, "structure": {"cell": {"a": 6.504, "c": 6.27}, "sites": [["Li", "2c", "1/3", "2/3", 0], ["Pt", "1a", 0, 0, 0], ["Br", "6k", 0.3109, 0, 0.2313]], "relaxed_in": "r²SCAN+rVV10", "starting_structure": "a calculated one, made by putting other elements into a structure from the Materials Project or the Crystallography Open Database and relaxing it with the learned potential PET-OMat"}, "ground_state": {"method": "r²SCAN+rVV10", "program": "dft", "energy_above_hull_meV_per_atom": 0, "magnetic_order": "none"}, "notes_on_the_results": {"notes": ["Without the coupling, neither edge is a threefold level that lies clear of the other bands, so no split-off energy is given."]}, "run_times": {"this_property": ["r²SCAN single point, 2 runs (9 atoms): 8 s (4×4×4 k-mesh) and 14 s (192 k-points) on 4 vCPUs (Intel Xeon).", "r²SCAN single point with band energies, 2 runs (9 atoms, 4×4×4 k-mesh): 16 s (bands at 62 k-points) and 19 s (bands at 69 k-points) on 4 vCPUs (Intel Xeon).", "r²SCAN+SOC single point with band energies (9 atoms, 4×4×4 k-mesh, with a search for the band edges over many further k-points): 6 s on 16 vCPUs (Intel Xeon).", "Together these used 5.4 vCPU-minutes."]}}